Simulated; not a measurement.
{"reaction": "[Al(H₂O)₆]³⁺ + C₅H₈NO₂⁻ ⇌ [Al(C₅H₉NO₂)(OH)(H₂O)₄]²⁺ + H₂O", "what": "Binding of C₅H₈NO₂⁻, to give Al(III) with 1 × L-prolinate, at a net charge of +2", "ligand": {"name": "L-prolinate", "as_a_neutral_molecule": "C₅H₉NO₂", "SMILES_without_its_movable_protons,_and_with_its_donors_numbered": "[O-:2]C(=[O:3])[C@@H]1CCC[NH:1]1"}, "about": "An equilibrium in water at 25 °C and infinite dilution, of the sort that decides what wet etches, cleans and polishes dissolve and keep in solution. A complex here has one central atom, and is given in its lowest form found, with whatever number of bound waters that has. Ions and ligands are crossed to fill series, so many of these species would really precipitate, polymerise or react further, or form too slowly to be seen, and none of that is considered.", "series": ["Binding of C₅H₈NO₂⁻, to give M(III) with 1 × L-prolinate, at a net charge of +2", "Binding of L, with a charge of −1, to give Al(III) with 1 × L, at a net charge of +2", "Binding of C₅H₈NO₂⁻, to give Al(III) with n × L-prolinate, at a net charge of +3 − n"], "method": {"solvent": "There are two models of the water, both inside a continuum. The fuller one gives each solute 12 explicit outer waters, beyond any that are bound to its centre. The other has no outer waters. The continuum has no hydrogen bonds, and hydrates small or highly charged ions too weakly, so without outer waters a reaction that neutralises charge is often too favourable by many powers of ten.", "structures": "The learned potential OrbMol-v2, with a cheap continuum and corrections from DFT, searched the number of bound waters, the donors, the protons' places, the shape and the conformation. The lowest forms were then relaxed in B3LYP-D4 by PySCF, in C-PCM water with SMD's radii, with def2-SVP on H to F, def2-TZVP on heavier atoms (less the main groups' f functions), and diffuse functions on N, chalcogens and halogens. They were ranked by their free energy in ωB97M-V, the main method, less 8 kJ/mol for each bound water, which is our estimate of its gain from outer waters. The lowest was given outer waters, as were any close second and any likely form with one or two more bound waters, which may last only among outer ones. The lowest of those was then taken, by that method and the potential's vibrations, or by DFT's own where those were in doubt. It's used in every method. The model with no outer waters uses the form from which that cluster was begun, which needn't be its own lowest. Except under its clusters, a species is described below as it is with no outer waters.", "outer_waters": "The learned potential searched about 250 arrangements of the outer waters on that form, and B3LYP-D4 relaxed the whole of the likeliest cluster in which the solute keeps its protons and ligands. Its vibrations are from one-sided differences of DFT's forces, less the potential's estimate of their anharmonic error. A solute X has the chemical potential of X(H₂O)₁₂, less that of (H₂O)₁₂ at a twelfth of the liquid's concentration. One minimum so stands for the liquid's many arrangements. Bound waters may come off as it relaxes, which leaves more than 12 outer ones, and those further ones are subtracted at water's own chemical potential. The solute's conformation isn't searched again among the waters, so it may keep an inner hydrogen bond that they would really open. A free ligand, or an ion with only water's ligands, usually has the mean of two or three independent searches. Any CCSD(T) value with outer waters is ωB97M-V's, plus what CCSD(T) changes in the reaction without them, in which each proton is for this counted as H₃O⁺ less H₂O. There is none if a species has another form among the waters.", "free_energies": "All methods share the terms for nuclear motion: a rigid rotor with B3LYP-D4's unscaled harmonic vibrations, from differences of its forces, with Grimme's free-rotor entropy for modes under about 100 cm⁻¹. Small imaginary wavenumbers, which waters' nearly free turns often give, count as real. The terms include the spin's multiplicity and the symmetry number, which for a complex and its clusters is that of its donors on the nearest ideal polyhedron, halved if it's chiral and its ligand isn't. A linear complex has the whole molecule's, if that is larger. Other forms, conformers and orbital degeneracy aren't counted. Solutes are at 1 mol/L, and water is the pure liquid.", "energies": "Final energies are single points by PySCF, in the def2-TZVPD basis with density fitting, in SMD's continuum of water at 25 °C, with SMD18's radii for Br and I and at least 2 Å for each metal. Elements past Kr have def2's scalar-relativistic core potentials, and there is no other relativity, no spin–orbit coupling and no counterpoise correction. The second continuum is C-PCM, with 1.2 times the van der Waals radii (1.32 Å for H, and at least 2.4 Å for metals) and no surface tensions. The values in a vacuum are on the same structures. There most ions with two or more negative charges don't bind their last electrons, which only the basis holds in. CCSD(T) is a composite estimate of its basis limit in a vacuum, with ωB97M-V's solvation energy added: Hartree–Fock in quadruple zeta, MP2's correlation extrapolated from triple and quadruple zeta (both by PySCF), and Psi4's DLPNO-CCSD(T) less its local MP2 in triple zeta, with its normal cut-offs, but for a tight one on pairs and looser ones on triples. The bases are jun-cc-pV(n+d)Z for H, B to F and Al to Cl, cc-pwCVnZ for the d block, and aug-cc-pwCVnZ less its highest diffuse shell for the heavier p block, with core potentials from Cu on. The d block's outer cores and the heavier p block's d shells are correlated, and other cores are frozen. On 14 small reactions of ours, the local approximation was 0.014 eV (0.6% of their mean size) from canonical CCSD(T) on average, and at most 0.04 eV (3%), and bound every complex a little too weakly.", "water": "With outer waters, a water molecule's chemical potential is the step from (H₂O)₁₂ to (H₂O)₁₃, by the means of about 16 searches of each. Without them, it's that of one molecule in the continuum, at 55.34 mol/L.", "properties": "Charges, spins and Wiberg's bond orders are of ωB97M-V's orbitals in SMD, in intrinsic atomic orbitals that are built on the free atoms' Hartree–Fock orbitals. The frontier levels are that calculation's too, where the lowest empty one is often a diffuse state, and the dipole is about the centre of mass.", "tests": "Of 464 species that were searched again with twice the starts, 13 came out over 14 kJ/mol lower with outer waters, which is 2.5 powers of ten in a constant, and 13 as much higher. The largest fall was 25 kJ/mol. Of 925 searches of outer waters on ions that had several, 1 ended over 25 kJ/mol above their middle one, or the lower of two. Such a stray is left out, but wouldn't be noticed in a complex with a ligand, which nearly always has only one. In 189 reactions with no outer waters, ωB97M-V/def2-QZVPPD was 2.9 kJ/mol from the main method on average (4.2% of their free energies' mean size). In 189 reactions with no outer waters, ωB97M-V by Psi4 was 0.9 kJ/mol from the main method on average (1.3% of their free energies' mean size).", "runs": "The runs below include those on rival forms, whose warnings needn't apply to the forms that are used."}, "results": [{"model": "with 12 outer waters", "equation": "[Al(H₂O)₆]³⁺ + C₅H₈NO₂⁻ ⇌ [Al(C₅H₉NO₂)(OH)(H₂O)₄]²⁺ + H₂O", "known_error": "Against 553 binding constants that were measured, or follow from measured constants, ωB97M-V's values with 12 outer waters were 2.5 powers of ten off on average (50% of their mean size), with a mean error of +1.8. The other methods' average misses were: PBE0-D3(BJ) 3.3, r²SCAN-D4 2.9, CCSD(T) 2.5 (on 131). Between like-charged cases that differ only in the ion or the ligand, the 2741 changes were off by 67% of their measured mean size, and 92% of the 1754 of a power of ten or more had the right sign. Within one oxidation state, the 2708 changes were off by 67% of their measured mean size, and 92% of the 1736 of a power of ten or more had the right sign. The check of ωB97M-V, whose marks were 2 powers of ten, 50% and 85%, was missed. For the 172 with a ligand that we class, like this one, as binding by two donors, the mean error was +2.3, with a standard deviation of 1.8. For the 51 with this case's charges, the mean error was +0.3, with a standard deviation of 2.1. For the 10 with this ion, the mean error was +3.8, with a standard deviation of 4.7. Too few have this ligand to give an error for those.", "scatter": "Independent searches of one solute's outer waters scatter by about 6 kJ/mol, which here is a standard deviation of about 1.3 in the value.", "log₁₀ K of binding": {"ωB97M-V": 7.8, "PBE0-D3(BJ)": 7.9, "r²SCAN-D4": 7.4, "CCSD(T)": 8.3}, "agreement": "The 4 methods agree in sign, and span 0.9, or 12% of ωB97M-V's value. They share the structures and the model of the water, whose errors aren't in that spread."}, {"model": "with no outer waters", "equation": "[Al(H₂O)₆]³⁺ + C₅H₈NO₂⁻ ⇌ [Al(C₅H₉NO₂)(OH)(H₂O)₄]²⁺ + H₂O", "known_error": "Against 553 binding constants that were measured, or follow from measured constants, ωB97M-V's values with no outer waters were 9.3 powers of ten off on average (185% of their mean size), with a mean error of +9.3. The other methods' average misses were: PBE0-D3(BJ) 10.0, r²SCAN-D4 10.1, LC-ωPBE-D3(BJ) 10.4, CCSD(T) 9.1 (on 188). Between like-charged cases that differ only in the ion or the ligand, the 2741 changes were off by 121% of their measured mean size, and 93% of the 1754 of a power of ten or more had the right sign. Within one oxidation state, the 2708 changes were off by 120% of their measured mean size, and 93% of the 1736 of a power of ten or more had the right sign. The check of ωB97M-V, whose marks were 2 powers of ten, 50% and 85%, was missed. For the 172 with a ligand that we class, like this one, as binding by two donors, the mean error was +9.8, with a standard deviation of 4.6. For the 51 with this case's charges, the mean error was +10.5, with a standard deviation of 5.4. For the 10 with this ion, the mean error was +20.4, with a standard deviation of 11.9. Too few have this ligand to give an error for those.", "log₁₀ K of binding": {"ωB97M-V": 19.8, "PBE0-D3(BJ)": 20.7, "r²SCAN-D4": 20.6, "LC-ωPBE-D3(BJ)": 20.6, "CCSD(T)": 20.2}, "agreement": "The 5 methods agree in sign, and span 0.9, or 5% of ωB97M-V's value. They share the structures and the model of the water, whose errors aren't in that spread.", "in_another_continuum": {"ωB97M-V in C-PCM": 31.3}}], "free_energy's_parts_kJ_per_mol": {"ωB97M-V energy in a vacuum": -1511.1, "ωB97M-V SMD solvation": 1373.5, "B3LYP-D4 nuclear motion, with spin and symmetry": 24.7, "total with no outer waters": -112.9, "ωB97M-V change to the model with outer waters": 68.1, "total with 12 outer waters": -44.8}, "species": [{"species": "[Al(H₂O)₆]³⁺", "spin": "singlet", "coordination_number": 6, "shape": "octahedral", "bonds_to_the_centre": [{"donor": "H₂O", "B3LYP-D4_lengths_Å": [1.901, 1.901, 1.902, 1.902, 1.902, 1.903], "ωB97M-V_bond_orders": [0.38, 0.38, 0.38, 0.38, 0.37, 0.38]}], "ωB97M-V_charges_e": {"Al": 1.6, "H₂O, on average": 0.23}, "most_positive_proton": {"on": "O", "ωB97M-V_charge_e": 0.462, "B3LYP-D4_bond_length_Å": 0.973}, "ωB97M-V_levels_eV": {"highest filled": -13.354, "lowest empty": 0.156}, "ωB97M-V_dipole_D": 2.11, "ωB97M-V_SMD_solvation_energy_kJ_per_mol": -1971.8, "CCSD_T1_diagnostic": 0.008, "B3LYP-D4_zero_point_energy_kJ_per_mol": 400.5, "B3LYP-D4_symmetric_stretch_of_the_bonds_to_the_centre_cm⁻¹": 475, "symmetry_number": 24, "searched": {"relaxations by the learned potential": 264, "constitutions ranked by DFT": 7, "forms that DFT began to relax": 2}, "its_clusters_with_outer_waters": [{"hydrogen_bonds_given_to_the_outer_waters": 12, "hydrogen_bonds_taken_from_them": 1, "ωB97M-V_charge_on_them_e": 1.05, "B3LYP-D4_bonds_to_the_centre_Å": {"H₂O": [1.897, 1.899, 1.904, 1.906, 1.91, 1.936]}, "ωB97M-V_chemical_potential_less_that_with_no_outer_waters_kJ_per_mol": -100.9}, {"hydrogen_bonds_given_to_the_outer_waters": 12, "hydrogen_bonds_taken_from_them": 1, "ωB97M-V_charge_on_them_e": 1.06, "B3LYP-D4_bonds_to_the_centre_Å": {"H₂O": [1.897, 1.903, 1.908, 1.912, 1.913, 1.917]}, "ωB97M-V_chemical_potential_less_that_with_no_outer_waters_kJ_per_mol": -102.1}, {"hydrogen_bonds_given_to_the_outer_waters": 12, "hydrogen_bonds_taken_from_them": 1, "ωB97M-V_charge_on_them_e": 1.04, "B3LYP-D4_bonds_to_the_centre_Å": {"H₂O": [1.903, 1.906, 1.907, 1.907, 1.916, 1.925]}, "ωB97M-V_chemical_potential_less_that_with_no_outer_waters_kJ_per_mol": -100.4}]}, {"species": "C₅H₈NO₂⁻", "spin": "singlet", "most_positive_proton": {"on": "N", "ωB97M-V_charge_e": 0.29, "B3LYP-D4_bond_length_Å": 1.019}, "ωB97M-V_most_negative_donor's_charge_e": -0.79, "ωB97M-V_levels_eV": {"highest filled": -8.525, "lowest empty": 1.207}, "ωB97M-V_dipole_D": 11.22, "ωB97M-V_SMD_solvation_energy_kJ_per_mol": -295.2, "CCSD_T1_diagnostic": 0.0141, "B3LYP-D4_zero_point_energy_kJ_per_mol": 343.4, "symmetry_number": 1, "searched": {"relaxations by the learned potential": 176, "constitutions ranked by DFT": 1, "forms that DFT began to relax": 3}, "its_clusters_with_outer_waters": [{"hydrogen_bonds_given_to_the_outer_waters": 0, "hydrogen_bonds_taken_from_them": 6, "ωB97M-V_charge_on_them_e": -0.45, "ωB97M-V_chemical_potential_less_that_with_no_outer_waters_kJ_per_mol": -16.0}, {"hydrogen_bonds_given_to_the_outer_waters": 0, "hydrogen_bonds_taken_from_them": 6, "ωB97M-V_charge_on_them_e": -0.45, "ωB97M-V_chemical_potential_less_that_with_no_outer_waters_kJ_per_mol": -12.0}, {"hydrogen_bonds_given_to_the_outer_waters": 0, "hydrogen_bonds_taken_from_them": 7, "ωB97M-V_charge_on_them_e": -0.48, "ωB97M-V_chemical_potential_less_that_with_no_outer_waters_kJ_per_mol": -19.4}]}, {"species": "[Al(C₅H₉NO₂)(OH)(H₂O)₄]²⁺", "spin": "singlet", "coordination_number": 6, "shape": "octahedral", "opposite_each_other": ["H₂O and H₂O", "H₂O and H₂O", "OH and carboxyl O of C₅H₉NO₂"], "bonds_to_the_centre": [{"donor": "carboxyl O of C₅H₉NO₂", "B3LYP-D4_lengths_Å": [1.894], "ωB97M-V_bond_orders": [0.4]}, {"donor": "OH", "B3LYP-D4_lengths_Å": [1.775], "ωB97M-V_bond_orders": [0.59]}, {"donor": "H₂O", "B3LYP-D4_lengths_Å": [1.936, 1.958, 1.961, 1.974], "ωB97M-V_bond_orders": [0.35, 0.34, 0.33, 0.33]}], "ωB97M-V_charges_e": {"Al": 1.5, "C₅H₉NO₂": 0.37, "H₂O, on average": 0.19, "OH": -0.62}, "the_ligands'_movable_protons_are_on": {"amine N": 1}, "most_positive_proton": {"on": "O", "ωB97M-V_charge_e": 0.449, "B3LYP-D4_bond_length_Å": 0.972}, "ωB97M-V_levels_eV": {"highest filled": -10.788, "lowest empty": 0.382}, "ωB97M-V_dipole_D": 11.56, "ωB97M-V_SMD_solvation_energy_kJ_per_mol": -862.7, "CCSD_T1_diagnostic": 0.0115, "B3LYP-D4_zero_point_energy_kJ_per_mol": 690.9, "symmetry_number": 4, "searched": {"relaxations by the learned potential": 220, "constitutions ranked by DFT": 23, "forms that DFT began to relax": 9}, "other_forms": [{"form": "[Al(C₅H₈NO₂)(H₂O)₄]²⁺", "spin": "singlet", "shape": "octahedral", "donors": {"carboxyl O of C₅H₈NO₂": 1, "amine N of C₅H₈NO₂": 1, "H₂O": 4}, "free_energy_above_it_with_no_outer_waters_kJ_per_mol": {"ωB97M-V": 5.3, "PBE0-D3(BJ)": 6.8, "r²SCAN-D4": 14.5, "LC-ωPBE-D3(BJ)": 0.4}}], "B3LYP-D4_harmonic_wavenumbers_cm⁻¹": "17 27 45 61 85 110 129 136 154 158 183 203 216 228 245 252 258 272 284 285 307 325 355 363 372 392 422 429 470 484 508 570 643 663 676 682 689 699 715 740 780 839 848 867 911 927 947 965 1004 1032 1042 1097 1172 1192 1233 1253 1290 1311 1346 1355 1366 1392 1440 1447 1457 1465 1559 1570 1574 1584 1587 1666 3063 3080 3108 3113 3136 3140 3150 3181 3372 3487 3737 3740 3744 3793 3809 3814 3818 3854", "B3LYP-D4_atoms_Å": "Al 0.000 0.000 0.000; O 1.785 0.342 -2.828; C 0.576 0.614 -2.822; O -0.210 0.494 -1.817; C -0.058 1.148 -4.106; C 0.480 2.534 -4.515; C -0.483 3.510 -3.832; C -1.840 2.845 -4.033; N -1.539 1.366 -3.893; H 0.083 0.392 -4.888; H 1.528 2.661 -4.214; H 0.420 2.633 -5.609; H -0.253 3.597 -2.758; H -0.459 4.515 -4.274; H -2.222 3.001 -5.049; H -2.608 3.117 -3.301; H -2.098 0.806 -4.547; O -0.426 -1.820 -0.585; O -1.885 0.529 0.109; O 0.019 -0.588 1.675; O 1.896 -0.250 -0.307; O 0.445 1.885 0.381; H 2.119 -0.130 -1.277; H 1.262 2.065 0.877; H -2.418 0.145 0.825; H 0.352 0.022 2.344; H -0.909 -1.969 -1.414; H -2.438 0.548 -0.689; H -1.765 1.037 -2.940; H 2.296 -1.077 0.006; H -0.248 2.442 0.774; H -0.779 -2.442 0.073", "its_clusters_with_outer_waters": [{"hydrogen_bonds_given_to_the_outer_waters": 9, "hydrogen_bonds_taken_from_them": 2, "ωB97M-V_charge_on_them_e": 0.54, "B3LYP-D4_bonds_to_the_centre_Å": {"carboxyl O of C₅H₉NO₂": [1.909], "OH": [1.825], "H₂O": [1.917, 1.919, 1.937, 1.966]}, "ωB97M-V_chemical_potential_less_that_with_no_outer_waters_kJ_per_mol": -57.9}], "the_first_cluster's_B3LYP-D4_atoms_Å": "Al 0.000 0.000 0.000; O 1.755 0.527 -2.853; C 0.533 0.761 -2.806; O -0.238 0.487 -1.830; C -0.122 1.464 -3.995; C 0.407 2.892 -4.185; C -0.359 3.683 -3.115; C -1.754 3.039 -3.089; N -1.582 1.688 -3.750; H 0.002 0.833 -4.886; H 1.498 2.941 -4.075; H 0.145 3.238 -5.197; H 0.129 3.567 -2.135; H -0.414 4.756 -3.341; H -2.493 3.599 -3.674; H -2.141 2.885 -2.075; H -2.075 1.688 -4.671; O -0.272 -1.822 -0.535; O -1.864 0.436 0.096; O 0.082 -0.442 1.768; O 1.906 -0.180 -0.296; O 0.413 1.897 0.314; H 2.109 -0.009 -1.253; H 1.155 2.079 0.909; H -2.403 0.381 0.935; H -0.114 0.302 2.364; H -1.099 -2.083 -1.023; H -2.456 0.338 -0.694; H -2.019 0.940 -3.175; H 2.419 -0.990 -0.006; H -0.334 2.509 0.585; H -0.038 -2.590 0.060; O -1.492 3.537 1.102; H -2.358 3.286 0.745; H -1.279 4.421 0.706; O -3.381 -3.484 0.727; H -4.302 -3.295 0.960; H -2.838 -2.984 1.388; O -3.186 0.348 2.411; H -2.522 0.906 2.876; H -2.909 -0.570 2.629; O -1.036 1.860 3.315; H -0.967 2.259 4.195; H -1.135 2.609 2.690; O -2.574 -2.594 -1.664; H -2.539 -3.323 -2.302; H -2.958 -2.970 -0.823; O -0.723 5.865 -0.055; H -1.337 6.615 0.000; H -0.606 5.712 -1.007; O 1.671 -2.304 2.718; H 1.792 -2.270 3.678; H 1.095 -1.522 2.455; O -3.256 -0.027 -2.142; H -3.136 -1.008 -2.085; H -4.210 0.129 -2.203; O 0.346 -3.937 0.976; H 0.801 -3.508 1.740; H -0.484 -4.283 1.339; O -2.825 1.759 -6.282; H -3.299 2.591 -6.437; H -3.497 1.070 -6.408; O 3.326 -2.240 0.580; H 3.166 -3.054 0.079; H 2.848 -2.366 1.437; O -1.898 -2.083 2.542; H -1.601 -2.558 3.331; H -1.117 -1.535 2.238"}], "run_times": ["a search by a learned potential (OrbMol-v2, with a cheap continuum), with single points by B3LYP-D4 in C-PCM water in PySCF, 3 runs (3 to 22 atoms): 18 to 154 s each on 8 vCPUs (AMD EPYC).", "relaxation of the likeliest forms by B3LYP-D4 in C-PCM water, in PySCF (19 atoms): 181 s on 8 vCPUs (AMD EPYC).", "a search by a learned potential (OrbMol-v2, with a cheap continuum), with single points and forces by B3LYP-D4 in C-PCM water in PySCF (22 atoms): 209 s on 8 vCPUs (AMD EPYC).", "relaxation of the likeliest forms by B3LYP-D4 in C-PCM water, in PySCF, 2 runs (3 to 16 atoms): 17 to 115 s each on 4 vCPUs (AMD EPYC).", "vibrations by B3LYP-D4 in C-PCM water, in PySCF (3 atoms): 5 s on 4 vCPUs (AMD EPYC).", "def2-TZVPD single points in PySCF, in four functionals in SMD water, and in ωB97M-V also in C-PCM and a vacuum, 5 runs (3 to 19 atoms): 11 to 434 s each on 4 vCPUs (AMD EPYC).", "vibrations by B3LYP-D4 in C-PCM water, in PySCF, 4 runs (16 to 32 atoms): 117 to 1,117 s each on 16 vCPUs (AMD EPYC, Intel Xeon).", "a search of outer waters by a learned potential (OrbMol-v2, with a cheap continuum), 7 runs (52 to 68 atoms): 811 to 1,662 s each on 32 vCPUs (AMD EPYC).", "relaxation with outer waters by B3LYP-D4 in C-PCM water, in PySCF, 6 runs (52 to 55 atoms): 549 to 1,426 s each on 16 vCPUs (AMD EPYC).", "vibrations with outer waters by B3LYP-D4 in C-PCM water, in PySCF, 16 runs (52 to 68 atoms): 1,234 to 3,569 s each on 32 vCPUs (AMD EPYC, Intel Xeon).", "def2-TZVPD single points in PySCF, in three functionals in SMD water, 6 runs (52 to 55 atoms): 827 to 2,255 s each on 16 vCPUs (AMD EPYC, Intel Xeon).", "a search by a learned potential (OrbMol-v2, with a cheap continuum), with single points and forces by B3LYP-D4 in C-PCM water in PySCF (35 atoms): 768 s on 16 vCPUs (AMD EPYC).", "relaxation of the likeliest forms by B3LYP-D4 in C-PCM water, in PySCF (32 atoms): 1,049 s on 16 vCPUs (AMD EPYC).", "def2-TZVPD single points in PySCF, in four functionals in SMD water, and in ωB97M-V also in C-PCM and a vacuum, 4 runs (29 to 32 atoms): 757 to 1,077 s each on 8 vCPUs (AMD EPYC, Intel Xeon).", "relaxation with outer waters by B3LYP-D4 in C-PCM water, in PySCF (68 atoms): 1,009 s on 32 vCPUs (AMD EPYC).", "def2-TZVPD single points in PySCF, in three functionals in SMD water (68 atoms): 1,913 s on 32 vCPUs (AMD EPYC)."]}